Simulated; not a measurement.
{"material": "CaSi on AlGaAs₂(110)", "family": "semiconductors under one contact", "design": {"semiconductor": "AlGaAs2", "face": "(110)", "contact": "CaSi"}, "name": "CaSi on AlGaAs₂(110)", "semiconductor": "AlGaAs2", "semiconductor_face": "(110)", "contact": "CaSi", "contact_structure": "CrB type", "contact_space_group": "Cmcm", "spin": "none, so any magnetic order is left out", "terminating_element": null, "segregated_element": null, "method": "Periodic cells of alternating semiconductor and contact, each with two interfaces and its own orientation of the contact, which takes the strain. The learned potential PET-MAD chose each cell's endings and arrangement. Our DFT code then relaxed all but the semiconductor's middle in r²SCAN (PAW, 480 eV). A barrier joins r²SCAN's Fermi level to the bulk's HSE06 band edges through the electrostatic potential in that middle, with spin–orbit coupling in the valence edge. It and the interface energy are means of the cell's two interfaces. The interface energy is against the bulk semiconductor and the strained contact, whose strain energy is the learned potential's, at the chemical potentials given, which are in the middle of any range that is left free, and against the pure element for any added atoms. That with no reservoir has each cell at the potentials that favour it least, of those that the two crystals allow with the difference between the two mixed elements held as given. A relaxation has settled once its forces are under 0.12 eV/Å and the next step promises under 0.03 eV, or once they are under 0.35 eV/Å and two steps have gained under 0.03 eV.", "check_against_measurements": {"summary": "The calculated electron barriers were compared with 84 published values, for cleanly laid metals and a few silicides on 16 semiconductors, and their difference between two semiconductors under one contact was 0.42 eV off (root mean square), or 0.38 eV without two partly finished cases. Diamond, SiC, GaN and ZnO were then set aside, as their barriers had been 0.6 to 1.2 eV off in separate checks of changing the contact, and on the other eleven it was 0.30 eV off, against 0.58 eV for predicting none, with barriers that were 0.16 eV too low on average, and nearly 0.4 eV on ZnS, ZnTe and CdTe. The difference between two contacts on one III–V crystal was worse than predicting none, and so was that between two nitrides or other such compounds on Si or Ge. On Ge, counting a later comparison, six of the seven contacts that were calculated under 0.35 eV measure 0.49 to 0.60. The ordered alloys, InAs, GaSb, AlSb, AlP, BP, BAs, BeTe, CdSe, the polar faces of CdS, compound contacts on any of these but Si and Ge, hole barriers, interface energies and the effect of changing the face are unchecked.", "properties": {"electron barrier": {"bar": "missed, with an error in a change of 0.42 eV, against a bar of 0.40 and 1.50 for predicting no change, once two partly finished cases are counted", "least_change_taken_as_resolved": "0.45 eV"}}, "failed": {"a barrier's change between two contacts on one III–V crystal": "an error in a change of 0.22 eV, against a bar of 0.40 and 0.17 for predicting no change", "a barrier's change between two nitrides or other such compounds on Si or Ge": "an error in a change of 0.36 eV, against a bar of 0.40 and 0.26 for predicting no change"}}, "notes": ["arsenic's chemical potential is against its layers as r²SCAN relaxed them, which lie much further apart than in grey arsenic", "every interface is clean and at 0 K; the search lets the outer 3 to 4 Å of each crystal mix, which for a reactive metal can take up most or all of the contact, as that may be only 11 Å thick", "the search is short and can miss the lowest arrangement, and the barriers have no image lowering or band bending", "the k-mesh is shifted to leave out the zone's centre, so states at a band's very edge aren't sampled; a negative barrier means that the Fermi level lies in the band, and its size is rough", "VASP supplied the band edges' small steps from the k-mesh to the true extrema, and the spin–orbit shift", "the two mixed elements' chemical potentials differ as the energies of formation of AlAs and GaAs do, or as nearly as the contact allows", "AlGaAs₂ is an ordered crystal, which stands for the alloy with equal parts", "a parent compound's calculated gap is 0.2 to 0.4 eV too narrow, so this crystal's is probably narrower than the real alloy's"], "caution": "Some of these results are doubtful; see the notes after them.", "electron_barrier_eV": 0.38, "hole_barrier_eV": 1.36, "hse06_band_gap_eV": 1.74, "interface_energy_J_per_m2": -0.83, "interface_energy_with_no_reservoir_J_per_m2": 0.16, "values_are": "means over the cells", "cells_without_a_result": 0, "barrier_standard_error_eV": 0.14, "barrier_standard_error_is": "from the 0.14 eV by which such a contact's cells usually scatter", "chemical_potentials_against_the_elements_eV": {"Al": -0.79, "Ga": -0.45, "As": -0.45, "Ca": -0.61, "Si": -0.61}, "cells": [{"contact_face": "(110)", "contact_strains_percent": [2.9, -2.5], "area_angstrom2": 45.5, "formula": "Al13As28Ca19Ga12Si12", "electron_barrier_eV": 0.38, "hole_barrier_eV": 1.36, "interface_energy_J_per_m2": -0.83, "k_mesh": [4, 4, 1], "largest_force_eV_per_angstrom": 0.051, "relaxation_settled": true, "thickest_mixed_layer_angstrom": 4.3, "contact_atoms": 31, "contact_atoms_over_3.6_angstrom_from_the_semiconductors": 20, "structure_from_the_learned_potential": {"lattice_angstrom": [[4.015, 5.667, 0.0], [-4.015, 5.667, 0.0], [-0.409, 0.38, 43.387]], "species": ["Si", "Si", "Si", "Si", "Ca", "Ca", "Ca", "Ca", "As", "As", "Al", "As", "Ca", "As", "Ga", "Ga", "Ca", "As", "Al", "Al", "As", "Ga", "As", "Ga", "As", "Al", "Al", "As", "As", "Ga", "As", "Ga", "As", "Al", "Al", "As", "As", "Ga", "As", "Ga", "As", "Al", "Al", "As", "As", "Ga", "As", "Ga", "As", "As", "As", "Al", "Al", "Ga", "Ga", "As", "As", "As", "Al", "Al", "As", "Ca", "As", "As", "Ca", "Ca", "Ca", "Ca", "Si", "Si", "Si", "Si", "Ca", "Ca", "Ca", "Ca", "Si", "Si", "Si", "Si", "Ca", "Ca", "Ca", "Ca"], "cartesian_positions_angstrom": [[0.399, 7.948, -17.606], [0.395, 2.28, -17.604], [-1.609, 6.662, -16.912], [2.404, 6.682, -16.889], [2.397, 3.862, -15.89], [-1.593, 3.82, -15.829], [0.311, 6.813, -14.41], [0.48, 1.143, -14.396], [0.386, 9.637, -13.817], [0.419, 4.003, -13.762], [-1.592, 9.279, -12.451], [-1.623, 6.868, -12.009], [-1.634, 4.082, -11.788], [2.696, 7.319, -10.212], [2.784, 4.855, -10.231], [1.099, 1.792, -10.05], [-0.048, 7.017, -9.616], [0.039, 9.834, -8.166], [-1.764, 2.867, -8.005], [1.879, 2.924, -7.917], [0.033, 4.489, -8.158], [4.015, 5.667, -6.022], [-2.007, 7.089, -6.022], [0.0, 5.667, -6.022], [2.007, 7.089, -6.022], [2.007, 2.833, -4.015], [2.007, 8.5, -4.015], [0.0, 9.911, -4.015], [0.0, 4.245, -4.015], [4.015, 5.667, -2.007], [-2.007, 7.089, -2.007], [0.0, 5.667, -2.007], [2.007, 7.089, -2.007], [-2.007, 8.5, 0.0], [2.007, 8.5, 0.0], [0.0, 9.911, 0.0], [0.0, 4.245, 0.0], [4.015, 5.667, 2.007], [-2.007, 7.089, 2.007], [0.0, 5.667, 2.007], [2.007, 7.089, 2.007], [-2.007, 8.5, 4.015], [2.007, 8.5, 4.015], [0.0, 9.911, 4.015], [0.0, 4.245, 4.015], [4.015, 5.667, 6.022], [-2.007, 7.089, 6.022], [0.0, 5.667, 6.022], [2.007, 7.089, 6.022], [-0.003, 4.192, 7.975], [-0.003, 9.927, 8.07], [-1.982, 8.486, 8.033], [1.976, 8.485, 8.034], [-0.007, 5.625, 9.895], [-0.004, 11.277, 10.143], [2.008, 7.077, 10.068], [-2.018, 7.079, 10.068], [-0.008, 4.341, 12.018], [-1.894, 2.956, 12.022], [1.878, 2.957, 12.024], [-0.006, 9.982, 12.217], [-0.008, 6.946, 12.622], [2.101, 7.56, 14.262], [-2.121, 7.561, 14.263], [-2.121, 4.736, 14.84], [2.092, 4.735, 14.845], [-0.011, 7.715, 16.282], [-0.011, 2.076, 16.33], [-0.012, 4.907, 17.384], [-0.011, 10.56, 17.386], [-2.021, 3.619, 18.07], [1.998, 3.619, 18.071], [1.994, 6.429, 19.268], [-2.014, 6.429, 19.267], [-0.011, 3.799, 20.386], [-0.011, 9.466, 20.39], [-0.012, 0.972, 21.632], [-0.012, 6.638, 21.633], [-2.018, 5.31, 22.224], [1.996, 5.31, 22.227], [1.996, 8.15, 23.464], [-2.017, 8.152, 23.464], [-0.014, 5.521, 24.581], [-0.009, 11.187, 24.584]]}, "structure_relaxed_in_r2scan": {"lattice_angstrom": [[4.015, 5.667, 0.0], [-4.015, 5.667, 0.0], [-0.444, 0.413, 43.425]], "species": ["Si", "Si", "Si", "Si", "Ca", "Ca", "Ca", "Ca", "As", "As", "Al", "As", "Ca", "As", "Ga", "Ga", "Ca", "As", "Al", "Al", "As", "Ga", "As", "Ga", "As", "Al", "Al", "As", "As", "Ga", "As", "Ga", "As", "Al", "Al", "As", "As", "Ga", "As", "Ga", "As", "Al", "Al", "As", "As", "Ga", "As", "Ga", "As", "As", "As", "Al", "Al", "Ga", "Ga", "As", "As", "As", "Al", "Al", "As", "Ca", "As", "As", "Ca", "Ca", "Ca", "Ca", "Si", "Si", "Si", "Si", "Ca", "Ca", "Ca", "Ca", "Si", "Si", "Si", "Si", "Ca", "Ca", "Ca", "Ca"], "cartesian_positions_angstrom": [[0.434, 7.951, -17.627], [0.432, 2.278, -17.616], [-1.569, 6.682, -16.953], [2.433, 6.703, -16.936], [2.421, 3.886, -15.903], [-1.523, 3.837, -15.843], [0.352, 6.824, -14.474], [0.525, 1.166, -14.424], [0.442, 9.655, -13.906], [0.487, 4.028, -13.735], [-1.478, 9.298, -12.473], [-1.59, 6.89, -12.03], [-1.647, 4.091, -11.829], [2.686, 7.361, -10.179], [2.858, 4.867, -10.246], [1.081, 1.787, -10.076], [-0.039, 6.994, -9.629], [-0.007, 9.815, -8.113], [-1.815, 2.898, -7.994], [1.847, 2.936, -7.947], [-0.015, 4.49, -8.118], [4.015, 5.667, -6.022], [-2.007, 7.089, -6.022], [0.0, 5.667, -6.022], [2.007, 7.089, -6.022], [2.007, 2.833, -4.015], [2.007, 8.5, -4.015], [0.0, 9.911, -4.015], [0.0, 4.245, -4.015], [4.015, 5.667, -2.007], [-2.007, 7.089, -2.007], [0.0, 5.667, -2.007], [2.007, 7.089, -2.007], [-2.007, 8.5, 0.0], [2.007, 8.5, 0.0], [0.0, 9.911, 0.0], [0.0, 4.245, 0.0], [4.015, 5.667, 2.007], [-2.007, 7.089, 2.007], [0.0, 5.667, 2.007], [2.007, 7.089, 2.007], [-2.007, 8.5, 4.015], [2.007, 8.5, 4.015], [0.0, 9.911, 4.015], [0.0, 4.245, 4.015], [4.015, 5.667, 6.022], [-2.007, 7.089, 6.022], [0.0, 5.667, 6.022], [2.007, 7.089, 6.022], [-0.004, 4.197, 7.962], [-0.004, 9.94, 8.056], [-1.98, 8.489, 8.043], [1.973, 8.489, 8.043], [-0.007, 5.631, 9.89], [-0.006, 11.275, 10.152], [2.006, 7.086, 10.058], [-2.02, 7.087, 10.058], [-0.009, 4.331, 11.986], [-1.894, 2.953, 12.03], [1.876, 2.954, 12.029], [-0.009, 9.97, 12.206], [-0.01, 6.93, 12.637], [2.11, 7.559, 14.244], [-2.132, 7.559, 14.243], [-2.115, 4.732, 14.886], [2.09, 4.732, 14.887], [-0.012, 7.702, 16.266], [-0.011, 2.062, 16.324], [-0.012, 4.892, 17.378], [-0.012, 10.538, 17.387], [-2.017, 3.612, 18.045], [1.994, 3.612, 18.045], [1.992, 6.425, 19.262], [-2.016, 6.425, 19.263], [-0.012, 3.806, 20.374], [-0.012, 9.474, 20.378], [-0.012, 0.968, 21.641], [-0.011, 6.634, 21.64], [-2.019, 5.333, 22.216], [1.996, 5.334, 22.218], [1.996, 8.164, 23.476], [-2.018, 8.166, 23.475], [-0.014, 5.553, 24.586], [-0.006, 11.219, 24.594]]}}], "notes_on_the_results": {"notes": ["in cell 1 the two interfaces together are rich in the semiconductor's anions, as the search could choose among a face's endings and add atoms; a real contact with fewer to draw on could have another barrier", "in its cell the two crystals have mixed, so the interface isn't abrupt: the barrier there is that of the mixed layer found, and not of the contact's own crystal and face, and the interface energy includes the heat of that reaction, as far as this thin cell and short search let it go", "the search could add or remove atoms at the chemical potentials given, as if from a reservoir, and the interface energy includes what that gained; had the two crystals been their only source, with pure elements left over or the alloy's proportions shifted, the same cells would give 0.16 J/m², or less if those elements reacted in turn"]}, "run_times": ["structure search with the learned potential PET-MAD, 6 runs (84 to 152 atoms): 317 to 724 s each on 16 vCPUs (AMD EPYC, Intel Xeon).", "r²SCAN relaxation in our DFT code (84 atoms): 91 s on 16 vCPUs (AMD EPYC).", "r²SCAN single point in our DFT code (84 atoms): 149 s on 16 vCPUs (AMD EPYC)."]}